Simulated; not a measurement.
{"formula": "La10OSe14", "space_group": "I4_1/acd", "property": "a calculation that gave no result", "of": "relaxed structure and ground state", "method": {"name": "vdW-DF-cx", "program": "VASP 6.6.1", "in_general": "The crystal is relaxed with density functional theory in VASP, a plane-wave PAW code, using vdW-DF-cx, a nonlocal van der Waals functional, with spin. DFT starts from a learned potential's guess (PET-MAD or PET-OMat) where that lies near the starting structure, and from the starting structure too where the guess goes far. A few collinear magnetic orders are tried wherever a moment survives, and the relaxation keeps the starting symmetry unless such an order lowers it. All this is at 0 K, for perfectly ordered crystals, without zero-point energy, spin–orbit coupling or a Hubbard U. VASP gives the energies, forces and stresses, and our own optimiser moves the atoms and the cell, with the stress corrected for the finite cutoff."}, "notes": ["Its times may leave out other runs that it had begun."], "structure": {"relaxed_in": null, "starting_structure": "a measured one from the Crystallography Open Database", "before_relaxation": {"space_group": "I4_1/acd", "origin_choice": 2, "cell": {"a": 15.92, "c": 21.065}, "sites": [["La", "16f", 0.1333, 0.3833, 0.125], ["La", "32g", 0.0043, 0.3796, 0.3096], ["La", "32g", 0.13, 0.0269, 0.0472], ["O", "8a", 0, 0.25, 0.375], ["Se", "16e", 0.3552, 0, 0.25], ["Se", "32g", 0.0219, 0.1187, 0.5012], ["Se", "32g", 0.0391, 0.071, 0.1717], ["Se", "32g", 0.1578, 0.0705, 0.9073]]}}, "notes_on_the_results": {"notes": ["It was stopped before it finished."]}, "run_times": {"this_calculation": ["The learned potential PET-MAD, first guess at the structure, which DFT may not use (100 atoms): 20 s on 4 vCPUs (AMD EPYC).", "VASP, vdW-DF-cx single point, 2 runs (100 atoms): 79 min (4 k-points, spin-polarised, light settings) and 2.8 h (2×2×2 k-mesh) on 32 vCPUs (AMD EPYC).", "The learned potential PET-OMat, finite-difference Hessian to precondition DFT's relaxation (100 atoms): 20 s on 4 vCPUs (AMD EPYC).", "VASP, vdW-DF-cx relaxation (100 atoms, 4 k-points, 4 steps): 8.4 h on 32 vCPUs (AMD EPYC).", "VASP, vdW-DF-cx single point with band energies, unfinished, 2 runs (100 atoms): 3.4 h (4 k-points) and 10 h (2×2×2 k-mesh) on 32 vCPUs (AMD EPYC).", "Together these used 826 vCPU-hours."]}}